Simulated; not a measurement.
{"formula": "Rb5IO6", "space_group": "C2/m", "property": "orbital make-up of the electronic states", "method": {"name": "r²SCAN, with Löwdin's projections of the states", "program": "our DFT code", "known_error": "In our tests on 61 crystals, our DFT code and VASP agreed within 0.05 eV on a centre and 1 point on a share nine times in ten, but another choice of orbitals often changes a share by 10 to 60% of itself, and typically moves a centre by 0.1 eV, or by 0.3 for an early metal's d and 0.7 for a metal's p."}, "notes": ["Our DFT code projects the states on free atoms' orbitals, made orthogonal by Löwdin's method, and our own script averages over energy, so counts and shares are approximate.", "A shell's centre is the mean energy of the middle 80% of its filled states, over all its element's atoms, and its marks are the means around their 10% and 90% points. Its count includes its share of the bonds, so a formally empty shell has one too.", "What a shell has below the lowest energy that is counted, as in the 2s bands of N, O and F, is left out, so its count can be short.", "Energies are from the valence-band top, and states are counted down to −12 eV, or −17 for Rb 4p. A shell may have gaps between its marks, so its centre is a mean and needn't be a level. Weight in a distant band can pull a mark far out, and the centre too.", "The shares of the highest filled and the lowest empty state are means over any states that are degenerate with them. Those within 0.3 eV can differ, since a flatter band nearby can outweigh that state.", "These states are calculated without spin–orbit coupling, which would split I 5p and Rb 4p.", "The remaining notes are on the crystal's structure and ground state.", "The gap in r²SCAN is typically 20 to 30% too narrow, by our tests."], "caution": "Some of these results are doubtful; see the notes after them.", "values": {"filled_shells": {"Rb 4p": {"electrons_per_atom": 6.0, "centre_eV": -10.18, "lower_mark_eV": -10.9, "upper_mark_eV": -9.5}, "I 5p": {"electrons_per_atom": 1.5, "centre_eV": -5.31, "lower_mark_eV": -5.4, "upper_mark_eV": -5.2}, "O 2p": {"electrons_per_atom": 5.2, "centre_eV": -1.57, "lower_mark_eV": -5.0, "upper_mark_eV": -0.1}}, "shares_within_0.3_eV_of_the_valence_band_top_percent": {"O 2p": 97, "the rest": 3}, "shares_within_0.3_eV_of_the_conduction_band_bottom_percent": {"O 2p": 22, "the rest": 78}, "shares_of_the_highest_filled_state_percent": {"O 2p": 97, "the rest": 3}, "shares_of_the_lowest_empty_state_percent": {"O 2p": 19, "the rest": 81}}, "structure": {"cell": {"a": 6.769, "b": 11.513, "c": 6.485, "beta": 110.78}, "sites": [["Rb", "2a", 0, 0, 0], ["Rb", "4g", 0, 0.3312, 0], ["Rb", "4h", 0, 0.1657, 0.5], ["I", "2d", 0, 0.5, 0.5], ["O", "4i", 0.3317, 0, 0.6826], ["O", "8j", 0.1774, 0.3824, 0.683]], "relaxed_in": "r²SCAN", "starting_structure": "a calculated one from the Alexandria database"}, "ground_state": {"method": "r²SCAN", "program": "our DFT code", "energy_above_hull_meV_per_atom": 0, "magnetic_order": "none"}, "notes_on_the_results": {"notes": ["The highest energy at which Rb 4p holds most of the states is −9.15 eV, and the next band begins 3.75 eV above that.", "The rest of the states lies in shells that aren't named, such as most elements' outer s, or in no orbital, as between the atoms. At the conduction-band bottom it is so large that the named shells are a poor description. Most metals' empty p shells aren't projected on, so their neighbours' counts and shares take in part of that weight."]}, "run_times": {"this_property": ["Our DFT code, r²SCAN single point with density of states (12 atoms, 100 k-points, 900-point k-mesh for the density of states): 23 s on 16 vCPUs (AMD EPYC)."]}}